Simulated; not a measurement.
{"formula": "ThCl4", "space_group": "I4_1/amd", "property": "point defect", "of": {"defect": "S on Cl's site"}, "method": {"name": "r²SCAN+rVV10 supercell at one k-point, searched from several starting structures in PBEsol, corrected for its size, and set against HSE06's band edges", "program": "VASP 6.6.1, with our DFT code for the band edges and the permittivity, and pydefect 0.10.1 for the correction", "known_error": "Twenty-four acceptors' levels were 0.26 eV from measured ones on average, and mostly too deep; formation energies were 0.5 eV off for Schottky and Frenkel pairs, nearly all in halides, and a like calculation of neutral oxygen vacancies was 0.8 eV off."}, "notes": ["Charges from +3 to −1 were calculated, in a supercell of 50 atoms whose images lie 11.3 Å apart. There, at one mean-value k-point, away from Γ, VASP relaxed 14 defect structures with PBEsol, and then, with r²SCAN+rVV10, the best at each charge that the defect held. A relaxation stops, often at its first step in the second functional, once it is predicted to gain under 4 meV more in the first or 8 meV in the second, and that gain is counted. One that runs out of steps may have up to 50 meV left. The size correction (after Kumagai and Oba) uses a static permittivity of 6.5 to 11.2 by axis.", "Only the nearest neighbours are listed, so longer bonds may be left out.", "The remaining notes are on the crystal's structure and ground state.", "A real form can lie above another if it is made at high pressure or temperature. DFT can also misrank two forms, as r²SCAN puts rutile above anatase, and hcp Co above bcc.", "The gap of a halide in r²SCAN+rVV10 is typically 25 to 35% too narrow, by our tests.", "With spin–orbit coupling a gap in r²SCAN+rVV10 is usually too narrow, so it needn't be nearer the real one than the gap without."], "caution": "Some of these results are doubtful; see the notes after them.", "structure": {"origin_choice": 2, "cell": {"a": 8.508, "c": 7.46}, "sites": [["Th", "4a", 0, 0.75, 0.125], ["Cl", "16h", 0, 0.0629, 0.2024]], "relaxed_in": "r²SCAN+rVV10", "starting_structure": "a measured one from the Crystallography Open Database"}, "values": {"stable_charges": null, "transition_levels": null, "formation_energy_with_fermi_level_at_valence_band_top_eV": null, "formation_energy_with_fermi_level_in_mid_gap_eV": null}, "ground_state": {"method": "r²SCAN+rVV10", "program": "our DFT code", "energy_above_hull_meV_per_atom": 14, "magnetic_order": "none"}, "notes_on_the_results": {"notes": ["The band edges are HSE06's, by our DFT code, 5.3 eV apart. Aligned by the mean electrostatic potential, HSE06's valence-band top lies 0.52 eV below r²SCAN+rVV10's, and its conduction-band bottom 0.57 eV above r²SCAN+rVV10's, whose gap is 4.22 eV with the supercell's settings. These values leave out spin–orbit coupling, which narrows the ground state's gap by 0.13 eV. Unless it is said below, a deep level stays put while those edges move, so its depth changes by that edge's shift.", "The defect's levels aren't settled, since at a charge of +3 the whole cell rearranged. Started from the same rearrangement, the perfect supercell gains nothing that matters in PBEsol, so the rearrangement is the defect's own, and reaches too far for this cell.", "The study goes on without counting those runs of the defect, so none of the numbers below is settled. That leaves no calculated state at a charge of +3, though one there may be stable. It may lie far lower, so any formation energy below may be far too high, and any charge beyond those that were calculated is a guess. As the Fermi level rises through the gap, the defect's charge goes from +2 to +1, then 0, then −1. (+2/+1) lies 0.39 eV above the valence-band top and 4.92 eV below the conduction-band bottom. (+1/0) lies 1.79 eV above the valence-band top and 3.53 eV below the conduction-band bottom. (0/−1) lies 1.99 eV above the valence-band top and 3.32 eV below the conduction-band bottom. A missing state could only deepen the acceptor level.", "At a charge of −1, it has 2 Th at 2.60 to 2.69 Å and 2 Cl at 3.23 to 3.29 Å, where Cl had 2 Th at 2.72 to 2.92 Å and 2 Cl at 3.19 Å. At a charge of 0, with one unpaired electron and 67% of the atoms' spin on one S, it has 2 Th at 2.73 to 2.82 Å and 2 Cl at 2.79 to 3.25 Å, where Cl had 2 Th at 2.72 to 2.92 Å and 2 Cl at 3.19 Å, and lies 0.3 Å off the site. At a charge of +1, it has 1 Cl at 2.10 Å and 2 Th at 2.88 Å, where Cl had 2 Th at 2.72 to 2.92 Å and 2 Cl at 3.19 Å (of which 1 Cl is now 3.42 Å away), and lies 0.7 Å off the site. At a charge of +2, with one unpaired electron and 62% of the atoms' spin on one S, it has 1 Cl at 2.03 Å and 1 Th at 2.96 Å, where Cl had 2 Th at 2.72 to 2.92 Å and 2 Cl at 3.19 Å (of which 1 Th is now 3.04 Å away and 1 Cl is now 3.55 Å away), and lies 1.1 Å off the site.", "Formation energy, not settled: 0.83 eV with the Fermi level in mid-gap (−0.69 eV at the valence-band top and −1.83 eV at the conduction-band bottom), under the conditions of growth that favour the defect most, with chemical potentials, counted from the elements at 0 K, of 0.00 eV for S and −1.43 eV for Cl, in equilibrium with elemental S and solid Th₂S₅ from the Materials Project. Where the energy is below zero, the defect would form until it had moved the Fermi level.", "At a charge of 0 the defect can capture an electron from the conduction-band bottom, which frees 3.32 eV. Its luminescence isn't settled, since its levels aren't, so these numbers are only for information. The atoms then move, by 7.3 amu^½ Å in mass-weighted distance, and give 1.39 eV to phonons, so the emission peaks at 1.93 eV. Of that relaxation, 0.31 eV is the correction for the cell's size, mostly for the ions' polarisation beyond it. The motion and its forces are only those within the cell. By the forces that set off that motion, the phonons' mean energy is 22 meV, and so the Huang–Rhys factor is 64. That makes the band 0.41 eV wide at half its height in the cold, and 0.65 eV at 300 K. The two states' parabolas cross 0.67 eV up, which is the classical barrier to capture without light. Any error in HSE06's gap passes into these energies.", "At a charge of +3 at least one starting structure didn't settle, or rearranged the whole cell, and is left out. Much of the conduction-band bottom lies on Th, whose 5f levels r²SCAN+rVV10 misplaces, so the defect's levels are less sure than usual.", "These further numbers aren't settled. A state at a charge of +3 isn't counted, since the whole cell rearranged. If it is counted, then by r²SCAN+rVV10's own states, at +3, +2, +1, 0 and −1, (+3/+1) lies 0.52 eV above the valence-band top.", "The remaining notes are on the crystal's structure and ground state.", "The crystal lies 14 meV per atom above another structure of this formula, one from the Materials Project in space group I4_1/a."]}, "run_times": {"this_property": ["Our DFT code, r²SCAN single point, 2 runs (10 atoms): 5 s (32 k-points) and 11 s (144 k-points) on 4 vCPUs (AMD EPYC).", "Our DFT code, r²SCAN single point with band energies, 3 runs (10 atoms, 32 k-points): from 6 s (bands at 17 k-points) to 11 s (bands at 18 k-points) on 4 vCPUs (AMD EPYC), summing to 25 s.", "Our DFT code, HSE06 single point with band energies, 2 runs (10 atoms, 3×3×3 k-mesh): 25 s (bands at 1 k-point) and 33 s (bands at 2 k-points) on 16 vCPUs (AMD EPYC).", "Our DFT code, r²SCAN single point with band energies (10 atoms, 4×4×4 k-mesh, bands at 4 k-points): 8 s on 4 vCPUs (AMD EPYC).", "Our DFT code, r²SCAN DFPT Γ-point phonons, permittivity and Born charges with their ground state (10 atoms, 32 k-points, further k-points of its own for the field's response): 18 s on 16 vCPUs (AMD EPYC).", "pydefect, finite-size charge corrections, 17 runs: 2 to 3 s each on 4 vCPUs, summing to 38 s.", "Its runs, timed or not, include those on the perfect crystal, and any on an element, but not those behind its hull of competing phases."]}}